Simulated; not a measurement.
{"formula": "VW2Mo2", "space_group": "R-3m", "property": "electric field gradients and quadrupole couplings", "method": {"name": "r²SCAN", "program": "dft", "known_error": "In our tests on 74 crystals, 83 quadrupole couplings of various elements lay typically 10% from the measured ones, and within 25% four times in five, though small ones can be far off."}, "notes": ["The gradients are for atoms at rest. Vzz is the tensor's principal value of largest size. A coupling is the size of eQVzz/h, for the isotope's tabulated quadrupole moment Q (Stone, IAEA, INDC(NDS)-0833, 2021).", "Spin–orbit coupling is left out, which can move the gradients at and beside W. In our tests it moved some heavy elements' by next to nothing, and Bi's in Bi₂Se₃ by over half.", "We haven't compared a gradient at W with measurement, so the known error doesn't cover it."], "caution": "Some of these results are doubtful; see the notes after them.", "structure": {"cell": {"a": 4.418, "c": 13.554}, "sites": [["V", "3a", 0, 0, 0], ["W", "6c", 0, 0, 0.2013], ["Mo", "6c", 0, 0, 0.3998]], "relaxed_in": "r²SCAN", "starting_structure": "a guess, made by putting other elements into another crystal's structure, and relaxing or resizing it with learned potentials"}, "values": {"sites": {"V": {"Vzz_1e21_V_per_m2": -0.35, "asymmetry": 0.0, "Vzz_axis": "along c (towards a neighbouring W)", "isotope": "51V", "quadrupole_coupling_size_MHz": 0.442, "highest_NQR_line_MHz": 0.095}, "W": {"Vzz_1e21_V_per_m2": 2.32, "asymmetry": 0.0}, "Mo": {"Vzz_1e21_V_per_m2": -0.32, "asymmetry": 0.0, "isotope": "95Mo", "quadrupole_coupling_size_MHz": 0.17, "highest_NQR_line_MHz": 0.051}}}, "ground_state": {"method": "r²SCAN", "program": "dft", "energy_above_hull_meV_per_atom": 0, "magnetic_order": "none"}, "notes_on_the_results": {"notes": ["By Löwdin's projections, V's d orbitals hold 3.86 electrons, and dxy + dx²−y² − (dxz + dyz)/2 − dz² is −0.01, with z along the axis of Vzz. These counts move charge from anions to cations, so they compare only between sites with like neighbours, and to about 0.03 electron. A positive imbalance makes Vzz more positive, but uneven p orbitals, which aren't counted, often outweigh it.", "At W and Mo, a coarser mesh of k-points may change the gradient by up to a quarter, or by 0.04 × 10²¹ V/m² where it is small.", "The remaining notes are on the crystal's structure and ground state.", "Learned potentials relaxed some other structures of this formula and put them higher, and DFT didn't calculate them, so one may still be lower."]}, "run_times": {"this_property": ["r²SCAN single point with electric field gradients (5 atoms, 5,400 k-points): 11 s on 16 vCPUs (AMD EPYC).", "r²SCAN single point with electric field gradients (5 atoms, 2,700 k-points): 23 s on 4 vCPUs (AMD EPYC).", "r²SCAN single point (5 atoms, 11×11×11 k-mesh): 13 s on 4 vCPUs (AMD EPYC).", "Together these used 5.3 vCPU-minutes."]}}